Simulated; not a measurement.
{"formula": "Cd3ZnBr8", "space_group": "R-3m", "property": "effective masses", "method": {"name": "r²SCAN+rVV10 without spin–orbit coupling or phonons, as the bare bands' conductivity masses, averaged over each edge's carriers at 300 K", "program": "The DFT code and BoltzTraP2 26.3.1", "known_error": "In our tests against HSE06 with spin–orbit coupling, r²SCAN's mean masses were 8% off for the electrons of 12 semiconductors and 13% off for the holes of nine, which were mostly too light."}, "notes": ["A carrier's mass is the harmonic mean over directions.", "The distance to the next band is the least at one k-point, among the states within 0.1 eV of the edge.", "Coordinates of k are in the reciprocal axes of the conventional cell.", "The remaining notes are on the crystal's structure and ground state.", "The gap of a halide in r²SCAN+rVV10 is typically 25 to 35% too narrow, by our tests."], "structure": {"cell": {"a": 7.847, "c": 18.841}, "sites": [["Cd", "9d", 0.5, 0, 0.5], ["Zn", "3b", 0, 0, 0.5], ["Br", "6c", 0, 0, 0.2503], ["Br", "18h", 0.1589, 0.8411, 0.5811]], "relaxed_in": "r²SCAN+rVV10", "starting_structure": "a calculated one from the Alexandria database"}, "values": {"electron_mass_mₑ": 0.29, "electron_masses_by_direction_mₑ": {"in the ab plane": 0.28, "along c": 0.31}, "electron_density_of_states_mass_mₑ": 0.28, "effective_density_of_conduction_states_at_300_K_per_cm3": 3.8e+18, "conduction_bottom_at": "Γ", "distance_to_the_next_conduction_band_eV": 0.3, "hole_mass_mₑ": 1.9, "hole_masses_by_direction_mₑ": {"in the ab plane": 2.4, "along c": 1.4}, "hole_density_of_states_mass_mₑ": 9.8, "effective_density_of_valence_states_at_300_K_per_cm3": 7.7e+20, "valence_top_at": "near k = (0.37, 0.33, 0.04)", "distance_to_the_next_valence_band_eV": 0.0}, "ground_state": {"method": "r²SCAN+rVV10", "program": "dft", "energy_above_hull_meV_per_atom": 18, "magnetic_order": "none"}, "run_times": {"this_property": ["r²SCAN+rVV10 single point with band energies, 2 runs (12 atoms, 3×3×3 k-mesh): 8 s (bands at 1 k-point) and 17 s (bands at 28 k-points) on 4 vCPUs (Intel Xeon).", "r²SCAN+rVV10 single point with band energies, 5 runs (12 atoms, 3×3×3 k-mesh): from 6 s (bands at 176 k-points) to 10 s (bands at 320 k-points) on 16 vCPUs (AMD EPYC), summing to 40 s.", "BoltzTraP2, band interpolation and Boltzmann transport (12 atoms, 15 bands, 697 irreducible k-points): 25 s on 4 vCPUs (Intel Xeon).", "Together these used 14 vCPU-minutes."]}}